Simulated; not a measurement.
{"formula": "Ca3Au3In", "space_group": "Pnma", "property": "surface energy and work function", "of": {"face": "(0 0 1)", "termination": "CaAu, with Au at 0.50 Å beneath it as cut"}, "method": {"name": "r²SCAN on a slab", "program": "dft", "known_error": "In our r²SCAN tests, work functions were 0.2 eV too low on average and up to 0.7 (37 faces of 16 crystals), and five elements' mean surface energies within 21% of measurement; compounds' are untested."}, "notes": ["The surface stress is rough: in our test on one face of a metal, it went from 0.8 to 1.9 N/m with the mesh and the thickness.", "The slab is bare and stoichiometric. A learned potential (PET-OMat) chose its cut and starting positions, from which r²SCAN relaxed it. A reconstruction may have been missed, and no other thickness was tried.", "The values leave out spin–orbit coupling."], "values": {"surface_energy_J_per_m2": 0.85, "work_function_eV": 3.14, "tensile_surface_stress_averaged_over_directions_N_per_m": 0.5, "outer_atoms_move_out_from_slab_middle_A": {"Au": -0.04, "Ca": -0.17}}, "structure": {"cell": {"a": 16.658, "b": 4.577, "c": 8.961}, "sites": [["Ca", "4c", 0.0563, 0.25, 0.2495], ["Ca", "4c", 0.1333, 0.25, 0.8686], ["Ca", "4c", 0.3441, 0.25, 0.0245], ["Au", "4c", 0.0298, 0.25, 0.5845], ["Au", "4c", 0.2385, 0.25, 0.3254], ["Au", "4c", 0.452, 0.25, 0.532], ["In", "4c", 0.2923, 0.25, 0.6351]], "relaxed_in": "r²SCAN", "starting_structure": "a calculated one from the Materials Project", "slab": {"atoms": 56, "thickness_A": 17.9, "surface_cell": {"a": 4.58, "b": 16.66, "gamma": 90.0}}}, "ground_state": {"method": "r²SCAN", "program": "dft", "energy_above_hull_meV_per_atom": 0, "magnetic_order": "none"}, "notes_on_the_results": {"notes": ["The cut breaks 18.4 Ca–Au (3.03 to 3.24 Å), 10.5 Ca–Ca (3.65 to 3.78 Å), 7.9 Ca–In (3.53 to 3.59 Å), 5.2 Au–Au (2.85 to 2.92 Å) and 2.6 Au–In (2.92 Å) bonds per nm², for the two new faces together.", "Another cut of this face gives 0.86 J/m²."]}, "run_times": {"this_property": ["The learned potential PET-OMat, first guess at the structure, which DFT may not use (28 atoms): 8 s on 4 vCPUs (AMD EPYC).", "The learned potential PET-OMat, screening and relaxations of candidate slabs, 4 runs: from 69 s (at most 112 atoms, 1 face) to 5.7 min (at most 112 atoms, 12 faces) on 16 vCPUs (AMD EPYC), summing to 10 min.", "r²SCAN relaxation in a fixed cell, 8 runs (cell with vacuum): from 58 s (28 atoms, 40 k-points, 4 steps) to 3.7 min (56 atoms, 16 k-points, 5 steps) on 16 vCPUs (AMD EPYC), summing to 16 min.", "r²SCAN single point, 11 runs: from 65 s (28 atoms, 84 k-points, cell with vacuum) to 2.5 min (56 atoms, 48 k-points, cell with vacuum) on 16 vCPUs (AMD EPYC), summing to 19 min.", "Together these used 12 vCPU-hours.", "These runs were for 8 cuts of its faces together."]}}